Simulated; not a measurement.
{"formula": "AlTiN2", "space_group": "P4/mmm", "property": "core-level shift in X-ray photoemission", "of": {"line": "Al 2p", "reference": "aluminium, in space group 225"}, "method": {"name": "r²SCAN without spin–orbit coupling, with a core electron lifted to the Fermi level on one atom in a supercell of 64 atoms, and the valence electrons relaxed (ΔSCF). Our own script subtracts the reference crystal's result", "program": "VASP 6.6.1", "known_error": "In our tests on 43 lines of metals it missed the measured shifts by 0.3 eV on average, and Pd's and Pt's in intermetallics were about 0.6 too high."}, "notes": ["A positive shift is a higher binding energy than the reference's. The initial-state part is from the level's depth in the ground state, and the screening part is positive where the hole is screened less well than in the reference. Satellites, vibrations and surfaces are left out.", "The level's depth is from the crystal's own cell, and the screening part from two runs of the supercell with the same settings, with the hole and without. There the hole's atom is a species of its own, and the others may have softer PAW files.", "The reference was calculated at its measured structure."], "caution": "The crystal's structure or ground state is in some doubt; see the notes after the results.", "values": {"binding_energy_from_the_fermi_level_eV": 75.56, "binding_energy_shift_eV": 2.86, "initial_state_part_eV": 1.86, "screening_part_eV": 1.0, "counted_from": "the Fermi level", "reference_counted_from": "the Fermi level"}, "structure": {"cell": {"a": 2.927, "c": 4.204}, "sites": [["Al", "1a", 0, 0, 0], ["Ti", "1d", 0.5, 0.5, 0.5], ["N", "1b", 0, 0, 0.5], ["N", "1c", 0.5, 0.5, 0]], "relaxed_in": "r²SCAN", "starting_structure": "an ordered model of a disordered alloy, made by putting other elements into a structure from the Materials Project or the Crystallography Open Database and relaxing it with the learned potential PET-OMat"}, "ground_state": {"method": "r²SCAN", "program": "our DFT code", "energy_above_hull_meV_per_atom": 267, "magnetic_order": "none"}, "notes_on_the_results": {"notes": ["The remaining notes are on the crystal's structure and ground state.", "Another structure of this formula, one from the Materials Project in space group R-3m, lies 50 meV per atom below the crystal."]}, "run_times": {"this_property": ["VASP, r²SCAN ground state with its core levels, 2 runs: 12 s (1 atom, 23×23×23 k-mesh) and 79 s (4 atoms, 5,632 k-points) on 16 vCPUs.", "VASP, r²SCAN ΔSCF core-level binding energy from a ground state and a core-hole run, 2 runs: 77 s (27 atoms, 4×4×4 k-mesh) and 6.4 min (64 atoms, 45 k-points) on 16 vCPUs (AMD EPYC).", "Together these used 2.4 vCPU-hours.", "Its runs, timed or not, include those on its reference."]}}